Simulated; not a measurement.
{"formula": "CuAmBr6", "space_group": "C2/m", "property": "Bader charges", "method": {"name": "r²SCAN+U+rVV10 (U = 3 eV on Cu), with Bader's analysis of the density", "program": "our DFT code", "known_error": "In our tests on over 100 crystals, our DFT code's and VASP's mean charges of an element differed by 0.01 e in the median, and by about 0.3 e at most, in perchlorates, where our DFT code's match a calculation with all the electrons."}, "notes": ["A Bader charge is not an oxidation state: in a salt it's usually smaller, and in an alloy it also counts how the atoms share the space.", "Our own script averages the atoms' charges, and gives any maximum of the density on a bond between two like atoms of a non-metal or metalloid to those atoms.", "Electrons between the atoms, as in an electride, count as an atom's unless the density has a maximum there.", "The values leave out spin–orbit coupling.", "The remaining notes are on the crystal's structure and ground state.", "Nearly all the compounds of Am from which the hull is built are copies of like elements' compounds, so a missing competing phase is likelier than usual.", "A partly filled 5f shell has several states in r²SCAN, and a calculation can end in one that is up to 0.1 eV per atom above the lowest, with another gap and another ranking of the magnetic orders. In our tests against measurement, r²SCAN bound trivalent americium too weakly, by about 0.8 eV for each Am atom, and tetravalent by 0.4. So it can make americium divalent where it really isn't.", "The ground state's moments on americium are the spins alone, without the orbital moments that spin–orbit coupling brings. In trivalent americium, the usual kind, the orbital moment cancels the spin, so americium may really have no moment.", "r²SCAN puts the filled 5f levels of americium too high and the empty ones too low, which can close a gap, and then makes its magnetic order unreliable.", "The ground state's two gaps alone don't show whether spin–orbit coupling has inverted the bands.", "r²SCAN+U+rVV10 can choose the wrong magnetic order, or give one to a crystal that really has none."], "caution": "The crystal's structure or ground state is in some doubt; see the notes after the results.", "values": {"mean_charges_e": {"Cu": 0.83, "Am": 1.92, "Br": -0.46}, "mean_basin_volumes_Å3": {"Cu": 12.0, "Am": 19.6, "Br": 34.8}}, "structure": {"cell": {"a": 6.988, "b": 11.061, "c": 6.674, "beta": 110.91}, "sites": [["Cu", "2a", 0, 0, 0], ["Am", "2d", 0, 0.5, 0.5], ["Br", "4i", 0.2627, 0, 0.743], ["Br", "8j", 0.2092, 0.1606, 0.2291]], "relaxed_in": "r²SCAN+U+rVV10 (U = 3 eV on Cu)", "starting_structure": "a guess, made by putting other elements into a known structure and scaling its cell"}, "ground_state": {"method": "r²SCAN+U+rVV10", "program": "our DFT code", "energy_above_hull_meV_per_atom": 99, "magnetic_order": "ferrimagnetic"}, "notes_on_the_results": {"notes": ["The remaining notes are on the crystal's structure and ground state.", "The crystal comes out as a metal with its U, which suits insulators: a U favours moments, and an order of charges or orbitals that would open a gap can be missed."]}, "run_times": {"this_property": ["Our DFT code, r²SCAN+U+rVV10 single point with Bader charges (8 atoms, 448 k-points, spin-polarised): 69 s on 16 vCPUs (Intel Xeon)."]}}